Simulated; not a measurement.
{"formula": "FeSO4", "space_group": "Pnma", "property": "formation and cohesive energy", "units": {"formation energy": "eV per atom", "cohesive energy": "eV per atom"}, "notes": ["The measured volume is a single paper's, mostly at room temperature, and other papers' can differ from it by 1 or 2%.", "These energies are for 0 K, without zero-point motion, and without spin–orbit coupling unless their method names it.", "The starting structure is a measured one from the Crystallography Open Database, with 24 atoms in the primitive cell.", "The ground states with a U are in r²SCAN+U (U = 2.5 eV on Fe) and PBE+U (U = 3.5 eV on Fe).", "Each ground state has the lowest of a few collinear magnetic orders, which needn't be the real crystal's.", "A method without structure_from relaxed the crystal itself. Its time sums all of its runs on this crystal, with any search of magnetic orders. A method with structure_from starts from that ground state, whose runs its time leaves out, and so does one with relaxed_again_from, which then relaxes the crystal by its own method. Runs on elements and free atoms, which many crystals share, are mostly left out too. Machines differ, so like runs' times can differ severalfold. K-points are counted before symmetry."], "caution": "Some of these results are doubtful; see the notes after them.", "calculated": {"learned potentials": [{"method": "PET-OMATPES (a learned potential that was trained on r²SCAN), at its own relaxed structure and not DFT's", "program": "UPET 0.3.1; MACE 0.3.16; ASE 3.30", "values": {"formation energy": -1.446}, "vCPU_hours": 0.62, "longest_run": "The learned potentials MACE-MPA-0, PET-MAD, PET-OMat and PET-OMATPES, relaxation in each (32 atoms): 1.9 min on 4 vCPUs (AMD EPYC)"}], "the local density approximation": [{"method": "LDA", "program": "our DFT code", "notes": ["The ground state's runs didn't search the filling of the open d or f shell, so a state of lower energy, perhaps with a gap, may have been missed.", "Its PAW files were made for PBE, and in tests two programs' LDA formation energies typically differed by 0.01 eV per atom, and by 0.02 in oxides."], "values": {"formation energy": -1.45}, "volume_above_measured_percent": -7.3, "magnetic_order": "antiferromagnetic", "vCPU_hours": 3.8, "longest_run": "Our DFT code, LDA single point with band energies (48 atoms, 192 k-points, bands at 111 k-points, spin-polarised): 2.1 min on 16 vCPUs (AMD EPYC)"}], "GGAs": [{"method": "BLYP", "program": "our DFT code", "values": {"formation energy": -1.175}, "volume_above_measured_percent": 8.5, "magnetic_order": "antiferromagnetic", "vCPU_hours": 2.1, "longest_run": "Our DFT code, BLYP single point with band energies (48 atoms, 72 k-points, bands at 73 k-points, spin-polarised): 2.2 min on 16 vCPUs (AMD EPYC)"}, {"method": "PBE", "program": "VASP 6.6.1", "values": {"formation energy": -1.199}, "volume_above_measured_percent": 4.2, "magnetic_order": "antiferromagnetic"}, {"method": "PBE", "program": "our DFT code", "values": {"formation energy": -1.198}, "volume_above_measured_percent": 4.5, "magnetic_order": "antiferromagnetic", "vCPU_hours": 2.3, "longest_run": "Our DFT code, PBE single point with band energies (48 atoms, 72 k-points, bands at 73 k-points, spin-polarised): 93 s on 16 vCPUs (AMD EPYC)"}, {"method": "PBEsol", "program": "our DFT code", "values": {"formation energy": -1.267}, "volume_above_measured_percent": -1.2, "magnetic_order": "antiferromagnetic", "vCPU_hours": 2.7, "longest_run": "Our DFT code, PBEsol single point with band energies (48 atoms, 160 k-points, bands at 79 k-points, spin-polarised): 97 s on 16 vCPUs (AMD EPYC)", "notes_on_the_results": {"notes": ["Its formation energy is from hcp Fe (space group P6_3/mmc, antiferromagnetic in PBEsol, unlike the real metal; PBEsol puts this form 37 meV per atom lower than bcc Fe), orthorhombic S₈ (space group Fddd) and O₂ molecules."]}}, {"method": "PBEsol", "program": "VASP 6.6.1", "values": {"formation energy": -1.264}, "volume_above_measured_percent": -1.1, "magnetic_order": "antiferromagnetic", "notes_on_the_results": {"notes": ["Its formation energy is from hcp Fe (space group P6_3/mmc, antiferromagnetic in PBEsol, unlike the real metal; PBEsol puts this form 36 meV per atom lower than bcc Fe), orthorhombic S₈ (space group Fddd) and O₂ molecules."]}}, {"method": "revPBE", "program": "our DFT code", "values": {"formation energy": -1.069}, "volume_above_measured_percent": 9.2, "magnetic_order": "antiferromagnetic", "vCPU_hours": 2.4, "longest_run": "Our DFT code, revPBE single point with band energies (48 atoms, 72 k-points, bands at 73 k-points, spin-polarised): 1.7 min on 16 vCPUs (Intel Xeon)"}, {"method": "RPBE", "program": "our DFT code", "values": {"formation energy": -1.07}, "volume_above_measured_percent": 10.7, "magnetic_order": "antiferromagnetic", "vCPU_hours": 2.0, "longest_run": "Our DFT code, RPBE single point with band energies (48 atoms, 72 k-points, bands at 73 k-points, spin-polarised): 91 s on 16 vCPUs (AMD EPYC)"}], "GGAs with dispersion forces": [{"method": "BEEF-vdW", "program": "VASP 6.6.1", "values": {"formation energy": -1.226}, "volume_above_measured_percent": 6.3, "magnetic_order": "antiferromagnetic"}, {"method": "optB88-vdW", "program": "VASP 6.6.1", "values": {"formation energy": -1.325}, "volume_above_measured_percent": 0.8, "magnetic_order": "antiferromagnetic"}, {"method": "PBE+D3", "program": "our DFT code", "caution": "Some of these results are doubtful; see the notes after them.", "values": {"formation energy": -1.261}, "volume_above_measured_percent": 1.1, "magnetic_order": "antiferromagnetic", "vCPU_hours": 2.5, "longest_run": "Our DFT code, PBE+D3 single point with band energies (48 atoms, 72 k-points, bands at 49 k-points, spin-polarised): 2.2 min on 16 vCPUs (AMD EPYC)"}, {"method": "rev-vdW-DF2", "program": "VASP 6.6.1", "values": {"formation energy": -1.278}, "volume_above_measured_percent": 0.3, "magnetic_order": "antiferromagnetic"}, {"method": "revPBE+D3", "program": "our DFT code", "caution": "Some of these results are doubtful; see the notes after them.", "values": {"formation energy": -1.197}, "volume_above_measured_percent": 1.6, "magnetic_order": "antiferromagnetic", "vCPU_hours": 2.3, "longest_run": "Our DFT code, revPBE+D3 single point with band energies (48 atoms, 72 k-points, bands at 49 k-points, spin-polarised): 94 s on 16 vCPUs (Intel Xeon)"}, {"method": "rVV10", "program": "VASP 6.6.1", "values": {"formation energy": -1.284}, "volume_above_measured_percent": 2.0, "magnetic_order": "antiferromagnetic"}, {"method": "vdW-DF-cx", "program": "VASP 6.6.1", "values": {"formation energy": -1.255}, "volume_above_measured_percent": -0.7, "magnetic_order": "antiferromagnetic"}, {"method": "vdW-DF2", "program": "VASP 6.6.1", "values": {"formation energy": -1.285}, "volume_above_measured_percent": 7.4, "magnetic_order": "antiferromagnetic"}, {"method": "vdW-DF3-opt2", "program": "VASP 6.6.1", "values": {"formation energy": -1.309}, "volume_above_measured_percent": -0.4, "magnetic_order": "antiferromagnetic"}, {"method": "BEEF-vdW, with its ensemble's spread", "program": "VASP 6.6.1", "relaxed_again_from": "r²SCAN+U", "magnetic_order_of_its_ground_state": "antiferromagnetic", "uncertainty_of_the_calculation": {"formation energy": 0.17}, "values": {"formation energy": -1.226}}], "meta-GGAs": [{"method": "LAK", "program": "VASP 6.6.1", "values": {"formation energy": -1.551}, "volume_above_measured_percent": 1.7, "magnetic_order": "antiferromagnetic"}, {"method": "MS2", "program": "VASP 6.6.1", "values": {"formation energy": -1.325}, "volume_above_measured_percent": 0.5, "magnetic_order": "antiferromagnetic"}, {"method": "revTPSS", "program": "VASP 6.6.1", "notes": ["In our tests this functional took one or more elements, which it isn't run on, to energies that seem too low by over 0.1 eV per atom. A compound could do the same."], "values": {"formation energy": -1.191}, "volume_above_measured_percent": 1.6, "magnetic_order": "antiferromagnetic, undecided"}, {"method": "r²SCAN", "program": "our DFT code", "values": {"formation energy": -1.471, "cohesive energy": 4.63}, "volume_above_measured_percent": 0.1, "magnetic_order": "antiferromagnetic", "vCPU_hours": 1.3, "H100_GPU_hours": 0.0012, "longest_run": "Our DFT code, r²SCAN single point with band energies (48 atoms, 72 k-points, bands at 39 k-points, spin-polarised): 63 s on 16 vCPUs (AMD EPYC)"}, {"method": "r²SCAN", "program": "VASP 6.6.1", "values": {"formation energy": -1.471, "cohesive energy": 4.61}, "volume_above_measured_percent": 0.0, "magnetic_order": "antiferromagnetic"}, {"method": "r²SCAN", "program": "ABINIT 10.8.3", "notes": ["With this program's PAW files, the formation energies of some oxides, nitrides and fluorides lay 0.04 to 0.07 eV per atom from another program's in tests."], "values": {"formation energy": -1.441}, "volume_above_measured_percent": -0.2, "magnetic_order": "antiferromagnetic"}, {"method": "r²SCAN+D3", "program": "our DFT code", "caution": "Some of these results are doubtful; see the notes after them.", "values": {"formation energy": -1.504}, "volume_above_measured_percent": -1.4, "magnetic_order": "antiferromagnetic", "vCPU_hours": 1.6, "longest_run": "Our DFT code, r²SCAN+D3 single point with band energies (48 atoms, 72 k-points, bands at 4 k-points, spin-polarised): 68 s on 16 vCPUs (AMD EPYC)"}, {"method": "r²SCAN+D4", "program": "our DFT code", "values": {"formation energy": -1.515}, "volume_above_measured_percent": -1.2, "magnetic_order": "antiferromagnetic", "vCPU_hours": 2.4, "longest_run": "Our DFT code, r²SCAN+D4 single point with band energies (48 atoms, 72 k-points, bands at 39 k-points, spin-polarised): 2.8 min on 16 vCPUs (Intel Xeon)"}, {"method": "r²SCAN+rVV10", "program": "our DFT code", "values": {"formation energy": -1.511, "cohesive energy": 4.74}, "volume_above_measured_percent": -1.7, "magnetic_order": "antiferromagnetic", "vCPU_hours": 1.9, "longest_run": "Our DFT code, r²SCAN+rVV10 single point with band energies (48 atoms, 72 k-points, bands at 39 k-points, spin-polarised): 70 s on 16 vCPUs (AMD EPYC)"}], "functionals with a Hubbard U": [{"method": "PBE+U", "program": "our DFT code", "is_fitted_to_such_measurements": true, "notes": ["The reference energies of O₂, F₂, Cl₂ and each metal with a U, and most values of U, were fitted to measured formation enthalpies, which may have included this crystal's."], "values": {"formation energy": -1.74}, "volume_above_measured_percent": 6.0, "magnetic_order": "antiferromagnetic", "vCPU_hours": 1.2, "longest_run": "Our DFT code, PBE+U search for the lowest filling of the orbitals (24 atoms, 12 k-points, spin-polarised, light settings): 62 s on 4 vCPUs (AMD EPYC)"}, {"method": "r²SCAN+U", "program": "our DFT code", "is_fitted_to_such_measurements": true, "notes": ["The reference energies of O₂, F₂, Cl₂ and each metal with a U, and most values of U, were fitted to measured formation enthalpies, which may have included this crystal's."], "values": {"formation energy": -1.641}, "volume_above_measured_percent": 1.0, "magnetic_order": "antiferromagnetic", "vCPU_hours": 1.7, "longest_run": "Our DFT code, r²SCAN+U single point (24 atoms, 144 k-points, spin-polarised): 3.4 min on 4 vCPUs (Intel Xeon Platinum 8259CL)"}], "hybrid functionals": [{"method": "B3LYP", "program": "our DFT code", "values": {"formation energy": -1.53}, "volume_above_measured_percent": 5.0, "magnetic_order": "antiferromagnetic", "vCPU_hours": 15, "longest_run": "Our DFT code, B3LYP single point (48 atoms, 12 k-points, spin-polarised): 11 min on 32 vCPUs (AMD EPYC)"}, {"method": "HSE06", "program": "our DFT code", "values": {"formation energy": -1.571}, "volume_above_measured_percent": 2.2, "magnetic_order": "antiferromagnetic", "vCPU_hours": 10, "longest_run": "Our DFT code, HSE06 single point (48 atoms, 12 k-points, spin-polarised): 5.1 min on 32 vCPUs (AMD EPYC)"}, {"method": "HSE06+D3", "program": "our DFT code", "caution": "Some of these results are doubtful; see the notes after them.", "values": {"formation energy": -1.628}, "volume_above_measured_percent": -1.2, "magnetic_order": "antiferromagnetic", "vCPU_hours": 12, "longest_run": "Our DFT code, HSE06+D3 single point (48 atoms, 12 k-points, spin-polarised): 8.1 min on 32 vCPUs (AMD EPYC)"}, {"method": "HSEsol", "program": "our DFT code", "values": {"formation energy": -1.634}, "volume_above_measured_percent": -1.7, "magnetic_order": "antiferromagnetic", "vCPU_hours": 45, "longest_run": "Our DFT code, HSEsol single point (48 atoms, 3×3×3 k-mesh, spin-polarised): 32 min on 16 vCPUs (Intel Xeon)"}, {"method": "PBE0", "program": "our DFT code", "values": {"formation energy": -1.577}, "volume_above_measured_percent": 2.0, "magnetic_order": "antiferromagnetic", "vCPU_hours": 13, "longest_run": "Our DFT code, PBE0 single point (48 atoms, 12 k-points, spin-polarised): 6.2 min on 32 vCPUs (AMD EPYC)"}, {"method": "r²SCAN0", "program": "our DFT code", "values": {"formation energy": -1.74}, "volume_above_measured_percent": -0.7, "magnetic_order": "antiferromagnetic", "vCPU_hours": 15, "longest_run": "Our DFT code, r²SCAN0 single point (48 atoms, 12 k-points, spin-polarised): 7.9 min on 32 vCPUs (AMD EPYC)"}, {"method": "r²SCANh", "program": "our DFT code", "values": {"formation energy": -1.584}, "volume_above_measured_percent": -0.3, "magnetic_order": "antiferromagnetic", "vCPU_hours": 11, "longest_run": "Our DFT code, r²SCANh single point (48 atoms, 12 k-points, spin-polarised): 7.7 min on 32 vCPUs (AMD EPYC)"}]}, "without_a_value": [{"methods": ["SCAN in VASP"], "why": "Our set-up doesn't run it."}, {"methods": ["AM05 in VASP"], "why": "It ran, and gave no value of this that we count. Its report says: Elemental S couldn't be calculated in AM05, so there is no formation energy."}, {"methods": ["optB86b-vdW in VASP"], "why": "It ran, and gave no value of this that we count. Its report says: Elemental Fe couldn't be calculated in optB86b-vdW, so there is no formation energy."}, {"methods": ["r²SCAN-L in VASP"], "why": "Our set-up doesn't run it."}, {"methods": ["OFR2 in VASP"], "why": "Our set-up doesn't run it."}, {"methods": ["AFQMC on cohesion"], "why": "Our set-up doesn't run it: As it's set up here, AFQMC walks closed shells at one k-point, so it takes only an insulator without moments, and this crystal isn't one."}, {"methods": ["diffusion Monte Carlo on cohesion"], "why": "Our set-up doesn't run it: As it's set up here, diffusion Monte Carlo takes only an insulator without moments, and this crystal isn't one."}, {"methods": ["the RPA on formation and cohesion"], "why": "Our set-up doesn't run it: For the magnetic cell of this crystal, with 48 atoms in 567 Å³, one of the RPA's runs could outlast the 20 hours on 32 vCPUs that a run is given here. The time also goes by a cell's electrons and its symmetry, and is longer for a metal, a magnet or a narrow gap, which take a finer k-mesh here."}], "notes_on_the_results": {"notes_on_several_methods": [{"methods": ["PBE+D3", "revPBE+D3", "r²SCAN+D3", "HSE06+D3"], "note": "D3's coefficients change steeply with this crystal's size, which may have given it a false cell, energy, modulus or magnetic order."}]}}